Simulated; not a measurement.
{"reaction": "Si(NHiPr)(OMe)3 → Si(NH2)(OMe)3 + propene", "what": "Loss of an alkene from NHiPr in (isopropylamino)trimethoxysilane, in the gas", "ligands": {"NHiPr": "isopropylamido", "OMe": "methoxo", "NH2": "amido"}, "about": "Each species is calculated as one uncharged molecule in vacuum, in its lowest form found, whatever its form in a real solid, liquid or vapour. Molecules are chosen to fill series, and some have never been made.", "series": ["Loss of an alkene from X in Si(OMe)3X, in the gas", "Loss of an alkene from NHiPr in Si(NHiPr)Z3, in the gas"], "method": {"program": "The DFT code, in Gaussian basis sets, with all electrons and scalar relativity (X2C).", "structures": "Shapes, conformers and spins were searched with the learned potential OrbMol-v2. The lowest few of each spin were then relaxed in PBE0-D3(BJ), which also gave the harmonic vibrations. That used x2c-TZVPPall on C and H, and the energies' basis on other atoms.", "energies": "Single points on those structures, each with a search for lower electronic states, in x2c-TZVPPall (quadruple zeta from K on) with added diffuse functions, and with no counterpoise correction. Open shells are unrestricted, and so is a singlet where that lowers it. Each species has the spin that is lowest in ωB97M-V, which is the main method. ωB97M(2) is a double hybrid.", "CCSD(T)": "On restricted Hartree–Fock orbitals, in x2c-TZVPPall, plus MP2's change on going to x2c-QZVPPall with added diffuse functions. Hf to Hg instead have cc-pwCVTZ-PP and cc-pwCVQZ-PP, with core potentials. The valence is correlated, with any shells just under it, and the rest is frozen. It isn't extrapolated to a complete basis.", "thermal_terms": "An ideal gas at 1 bar, of rigid rotors with PBE0-D3(BJ)'s unscaled harmonic vibrations. The entropy of modes under about 100 cm⁻¹ is damped by Grimme's formula. Only one conformer counts, so entropies and free energies of floppy molecules are rough. All the methods share these terms, and the spin–orbit shift.", "charges_and_bond_orders": "Intrinsic charges and spin populations come from the DFT code's own form of intrinsic atomic orbitals, and bond orders are Wiberg–Mayer indices in similar orbitals.", "spin_orbit_coupling": "Only degenerate radicals' first-order lowering is counted, from their PBE0 orbitals, or for a free atom from the DFT code's built-in PBE atom."}, "check_against_measurements": "This kind of step is unchecked, as the check had no such case. On 16 measured enthalpies of reductive elimination (of H2, CH4, SiH4 or a halogen, mostly from groups 13 and 14), ωB97M-V is off by a mean of 11 kJ/mol (3.7%), and passes the marks that were set beforehand.", "check_of_the_search": "Of 139 random reactions that were searched again, with 2.5 times the effort and other random starts, 0 of 263 species and 2 of 32 saddles came out over 4 kJ/mol lower. The largest fall in a barrier was 41 kJ/mol (13%). The reaction enthalpies moved by a mean of 0.1 kJ/mol (0.04%). That leaves out 1 whose repeat hadn't ended.", "products_less_reactants": {"enthalpy_at_298_K_kJ_per_mol": {"ωB97M-V": 68.5, "PBE0-D3(BJ)": 78.5, "r²SCAN-D4": 69.7, "ωB97M(2)": 70.5, "CCSD(T)": 66.2}, "agreement": "The 5 values agree on its sign. They span 12 kJ/mol, or 18% of ωB97M-V's.", "its_parts_kJ_per_mol": {"ωB97M-V electronic energy": 79.8, "spin–orbit shift": 0.0, "PBE0-D3(BJ) zero-point energy": -13.9, "heating to 298 K": 2.6}, "PBE0-D3(BJ)_entropy_at_298_K_J_per_mol_K": 185, "ωB97M-V_Gibbs_energy_at_1_bar_kJ_per_mol": {"298 K": 13, "500 K": -27, "700 K": -67}, "D3(BJ)_dispersion's_part_of_PBE0's_value_kJ_per_mol": 14.5}, "barrier": {"path": "One step, in the reactant's spin, in which a hydrogen moves from the alkyl group's second carbon to the ligand's donor atom, whose bond to that group breaks. No other mechanism was searched, and one may be faster.", "search": "It's the lowest found in 48 tries with the learned potential OrbMol-v2, refined in PBE0-D3(BJ). Only the potential's own saddle, which lies close by, was followed downhill to both sides.", "check_against_measurements": "This kind of step is unchecked, as the check had no such case. A check on 9 measured activation energies (of β-hydride elimination from alkyls of B, Al and Ga, and of the decay of SiH4, Si2H6 and GeH4) missed its marks, as only 5 gave a saddle in PBE0. With ωB97M-V added for such saddles, 9 of the same cases give one, and ωB97M-V is off by a mean of 10 kJ/mol (6.3%), and most on Si2H6, whose saddle lies under its products. Its changes between like molecules are 83% off, and too few are clear for a verdict.", "from_the_separate_reactants_to_the_saddle_without_tunnelling": {"enthalpy_at_298_K_kJ_per_mol": {"ωB97M-V": 298.1, "PBE0-D3(BJ)": 292.7, "r²SCAN-D4": 288.9, "ωB97M(2)": 301.4, "CCSD(T)": 300.4}, "agreement": "The 5 values agree on its sign. They span 12 kJ/mol, or 4% of ωB97M-V's.", "its_parts_kJ_per_mol": {"ωB97M-V electronic energy": 314.2, "spin–orbit shift": 0.0, "PBE0-D3(BJ) zero-point energy": -15.1, "heating to 298 K": -1.0}, "PBE0-D3(BJ)_entropy_at_298_K_J_per_mol_K": -10, "ωB97M-V_Gibbs_energy_at_1_bar_kJ_per_mol": {"298 K": 301, "500 K": 302, "700 K": 303}, "D3(BJ)_dispersion's_part_of_PBE0's_value_kJ_per_mol": -3.8}, "saddle_in_PBE0-D3(BJ)": {"imaginary_wavenumber_cm⁻¹": 876, "breaking": [{"bond": "C–H", "length_Å": 1.771, "order": 0.25}, {"bond": "N–C", "length_Å": 1.605, "order": 0.79}], "forming": [{"bond": "N–H", "length_Å": 1.117, "order": 0.6}], "moving_hydrogen's_intrinsic_charge_e": 0.31, "centre's_intrinsic_charge_e": 1.77, "atoms_Å": "Si 0.000 0.000 0.000; C -0.639 2.864 -2.346; C -0.137 2.733 -0.955; C -0.440 3.845 0.024; N -0.939 1.429 -0.470; H -1.222 3.770 -2.513; H -1.350 1.475 -1.507; H 0.128 2.753 -3.111; H 0.915 2.439 -0.889; H -0.216 3.581 1.061; H 0.151 4.722 -0.241; H -1.494 4.127 -0.046; H -1.672 1.672 0.193; C 2.220 0.833 1.316; O 0.923 0.271 1.298; H 2.163 1.924 1.345; H 2.728 0.486 2.216; H 2.797 0.530 0.440; C 0.571 -0.595 -2.574; O 0.975 -0.386 -1.228; H 0.030 0.275 -2.959; H 1.470 -0.751 -3.168; H -0.064 -1.481 -2.652; C -0.874 -2.375 0.897; O -1.137 -1.092 0.363; H -1.829 -2.872 1.062; H -0.281 -2.977 0.203; H -0.341 -2.302 1.847"}}, "rates": {"method": "Transition-state theory for this one path, with no tunnelling or recrossing. It's capped where the step or its reverse would outrun the collisions of hard spheres 5 Å across. It's the forward rate alone, in the high-pressure limit, so a small molecule at a reactor's pressure can be far slower, and a surface far faster. The rates aren't checked against measurements, and an error of 10 kJ/mol changes one 8-fold at 300 °C. The methods share their entropies, whose error can be tenfold too, and isn't in the spread.", "200 °C": {"log10_of_the_rate_per_s": {"ωB97M-V": -20.3, "PBE0-D3(BJ)": -19.7, "r²SCAN-D4": -19.3, "ωB97M(2)": -20.7, "CCSD(T)": -20.6}, "spread_across_methods_in_powers_of_ten": 1.4, "in_ωB97M-V": {"set_by": "the saddle", "ΔH_kJ_per_mol": 298, "log10_of_the_prefactor_of_exp(−ΔH/RT)_per_s": 12.6}}, "300 °C": {"log10_of_the_rate_per_s": {"ωB97M-V": -14.5, "PBE0-D3(BJ)": -14.0, "r²SCAN-D4": -13.6, "ωB97M(2)": -14.8, "CCSD(T)": -14.7}, "spread_across_methods_in_powers_of_ten": 1.1, "in_ωB97M-V": {"set_by": "the saddle", "ΔH_kJ_per_mol": 298, "log10_of_the_prefactor_of_exp(−ΔH/RT)_per_s": 12.7}}, "400 °C": {"log10_of_the_rate_per_s": {"ωB97M-V": -10.3, "PBE0-D3(BJ)": -9.9, "r²SCAN-D4": -9.6, "ωB97M(2)": -10.6, "CCSD(T)": -10.5}, "spread_across_methods_in_powers_of_ten": 1.0, "in_ωB97M-V": {"set_by": "the saddle", "ΔH_kJ_per_mol": 298, "log10_of_the_prefactor_of_exp(−ΔH/RT)_per_s": 12.8}}}, "species": [{"species": "Si(NHiPr)(OMe)3", "name": "(isopropylamino)trimethoxysilane", "formula": "C6H17NO3Si", "spin": "singlet", "starts_relaxed": {"by the learned potential": 40, "by DFT, until clearly higher": 3}, "in_PBE0-D3(BJ)": {"bonds_to_the_centre": [{"ligand": "NHiPr", "count": 1, "distances_Å": {"Si–N": 1.693}, "bond_order": 0.86, "relaxed_force_constant_N_per_m": 460, "ligand's_intrinsic_charge_e": -0.36}, {"ligand": "OMe", "count": 3, "distances_Å": {"Si–O": 1.634}, "bond_order": 0.74, "relaxed_force_constant_N_per_m": 471, "ligand's_intrinsic_charge_e": -0.47}], "angles_degrees": {"N–Si–O": [107, 108, 117], "O–Si–O": [105, 106, 115]}, "centre's_charge_e": {"intrinsic": 1.75, "Bader": 3.24}, "dipole_moment_D": 0.97, "highest_filled_level_eV": -6.83, "orbital_gap_eV": 6.62, "zero_point_energy_kJ_per_mol": 630.5, "entropy_at_298_K_J_per_mol_K": 539, "strongest_harmonic_infrared_bands_[cm⁻¹,km/mol]": [[1150, 563], [1160, 159], [1218, 260], [3019, 128], [3118, 149]], "atoms_Å": "Si 0.000 0.000 0.000; C 0.009 3.634 0.180; C -1.086 2.586 0.030; C -2.322 3.166 -0.638; N -0.623 1.413 -0.694; H 0.328 3.995 -0.802; H 0.879 3.211 0.685; H -0.341 4.494 0.757; H -1.370 2.239 1.028; H -3.111 2.416 -0.702; H -2.701 4.028 -0.087; H -2.084 3.499 -1.653; H -0.453 1.583 -1.673; C 2.644 0.411 -0.026; O 1.475 0.107 0.695; H 3.473 0.486 0.680; H 2.873 -0.370 -0.756; H 2.552 1.366 -0.554; C -0.934 -1.601 -1.940; O 0.150 -1.120 -1.181; H -1.437 -0.795 -2.482; H -0.552 -2.323 -2.664; H -1.673 -2.100 -1.306; C -0.689 -1.298 2.249; O -1.017 -0.414 1.201; H -1.504 -1.281 2.974; H -0.573 -2.322 1.882; H 0.237 -1.000 2.746"}}, {"species": "Si(NH2)(OMe)3", "name": "aminotrimethoxysilane", "formula": "C3H11NO3Si", "spin": "singlet", "starts_relaxed": {"by the learned potential": 32, "by DFT, until clearly higher": 3}, "in_PBE0-D3(BJ)": {"bonds_to_the_centre": [{"ligand": "NH2", "count": 1, "distances_Å": {"Si–N": 1.697}, "bond_order": 0.86, "relaxed_force_constant_N_per_m": 422, "ligand's_intrinsic_charge_e": -0.37}, {"ligand": "OMe", "count": 3, "distances_Å": {"Si–O": 1.632}, "bond_order": 0.75, "relaxed_force_constant_N_per_m": 477, "ligand's_intrinsic_charge_e": -0.47}], "angles_degrees": {"N–Si–O": [105, 108, 118], "O–Si–O": [105, 106, 115]}, "centre's_charge_e": {"intrinsic": 1.76, "Bader": 3.25}, "dipole_moment_D": 1.12, "highest_filled_level_eV": -7.48, "orbital_gap_eV": 7.23, "zero_point_energy_kJ_per_mol": 407.3, "entropy_at_298_K_J_per_mol_K": 459, "strongest_harmonic_infrared_bands_[cm⁻¹,km/mol]": [[830, 133], [902, 166], [920, 167], [1151, 581], [1219, 316]], "atoms_Å": "Si 0.000 0.000 0.000; N 1.422 -0.236 -0.896; H 2.157 0.449 -0.914; H 1.440 -0.835 -1.703; C -0.957 2.389 -0.762; O -1.129 1.000 -0.622; H -0.132 2.622 -1.444; H -0.760 2.865 0.203; H -1.874 2.808 -1.179; C -2.035 -1.678 0.487; O -0.698 -1.465 0.092; H -2.254 -2.740 0.380; H -2.728 -1.106 -0.134; H -2.189 -1.394 1.533; C 1.315 0.087 2.342; O 0.406 0.667 1.435; H 1.558 0.827 3.105; H 2.238 -0.225 1.846; H 0.876 -0.788 2.832"}}, {"species": "propene", "name": "propene", "formula": "C3H6", "smiles": "C=CC", "spin": "singlet"}], "run_times": ["search over shapes, conformers and spins, with the learned potential OrbMol-v2, 3 runs (9 to 28 atoms): 18 to 170 s each on 4 vCPUs (AMD EPYC).", "PBE0-D3(BJ) relaxations and vibrations, in the DFT code (28 atoms): 136 s on 16 vCPUs (AMD EPYC).", "single points in four functionals, with PBE0's charges and bond orders, in the DFT code, 2 runs (28 atoms): 118 to 135 s each on 16 vCPUs (AMD EPYC).", "PBE0-D3(BJ) relaxations and vibrations, in the DFT code (19 atoms): 74 s on 8 vCPUs (AMD EPYC).", "single points in four functionals, with PBE0's charges and bond orders, in the DFT code (19 atoms): 62 s on 8 vCPUs (AMD EPYC).", "PBE0-D3(BJ) relaxations and vibrations, in the DFT code (9 atoms): 12 s on 4 vCPUs (AMD EPYC).", "single points in four functionals, with PBE0's charges and bond orders, in the DFT code (9 atoms): 27 s on 4 vCPUs (AMD EPYC).", "CCSD(T) in a triple-zeta basis, and MP2 in a quadruple-zeta one, in the DFT code, 2 runs (28 atoms): 36 s each on one H200.", "CCSD(T) in a triple-zeta basis, and MP2 in a quadruple-zeta one, in the DFT code (19 atoms): 257 s on 16 vCPUs (AMD EPYC).", "CCSD(T) in a triple-zeta basis, and MP2 in a quadruple-zeta one, in the DFT code (9 atoms): 7 s on 8 vCPUs (AMD EPYC).", "search for the saddle point, with the learned potential OrbMol-v2 (28 atoms): 701 s on 4 vCPUs (AMD EPYC).", "PBE0-D3(BJ) saddle search and vibrations, in the DFT code (28 atoms): 96 s on 16 vCPUs (AMD EPYC)."]}